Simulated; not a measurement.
{"formula": "Sr2CeNpN4", "space_group": "P2/m", "property": "band gap", "method": {"name": "HSE06, without phonons or spin–orbit coupling", "program": "dft", "known_error": "We have no test on such magnets, and in our tests on four magnetic dioxides of actinides HSE06 missed the measured gap by 0.3 eV on average."}, "notes": ["Spin–orbit coupling, which is left out, splits the 5f bands of neptunium, and may change this gap markedly.", "HSE06 with spin–orbit coupling isn't set up here for magnets.", "Coordinates of k are in the reciprocal axes of the conventional cell.", "The remaining notes are on the crystal's structure and ground state.", "A partly filled 5f shell has several states in r²SCAN, and a calculation can end in one that is up to 0.1 eV per atom above the lowest, with another gap and another ranking of the magnetic orders.", "The ground state's moments on neptunium are the spins alone, without the orbital moments that spin–orbit coupling brings. The real moments on neptunium, and their order, may be quite different, or they may vanish.", "r²SCAN puts the filled 5f levels of neptunium too high and the empty ones too low, so the real gap may be much wider than r²SCAN's.", "The ground state's two gaps alone don't show whether spin–orbit coupling has inverted the bands.", "r²SCAN can choose the wrong magnetic order, or give one to a crystal that really has none."], "values": {"band_gap_eV": 0.93, "gap_type": "direct", "valence_top_at": "zone-boundary point k = (0.5, 0.5, −0.5)", "conduction_bottom_at": "zone-boundary point k = (0.5, 0.5, −0.5)", "least_direct_gap_eV": 0.93, "band_gap_with_spin_orbit_eV": null}, "structure": {"cell": {"a": 6.266, "b": 3.621, "c": 6.325, "beta": 109.19}, "sites": [["Sr", "1a", 0, 0, 0], ["Sr", "1e", 0.5, 0.5, 0], ["Ce", "1f", 0, 0.5, 0.5], ["Np", "1g", 0.5, 0, 0.5], ["N", "2m", 0.2396, 0, 0.705], ["N", "2n", 0.2692, 0.5, 0.2952]], "relaxed_in": "r²SCAN", "starting_structure": "a calculated one from the Alexandria database"}, "ground_state": {"method": "r²SCAN", "program": "dft", "energy_above_hull_meV_per_atom": 0, "band_gap_eV": 0.2, "band_gap_with_spin_orbit_eV": 0.14, "magnetic_order": "ferromagnetic"}, "notes_on_the_results": {"notes": ["Both edges belong to the majority spin.", "The conduction bands are as low at Γ, to within 0.01 eV."]}, "run_times": {"this_property": ["HSE06 single point with band energies, 3 runs (8 atoms, 54 k-points, spin-polarised): from 5.6 min (bands at 9 k-points) to 7.3 min (bands at 5 k-points) on 16 vCPUs, summing to 19 min.", "PBEsol+U single point, 2 runs (8 atoms, 16 k-points, spin-polarised): 20 s to 2.0 min each on 4 vCPUs (Intel Xeon).", "PBEsol+U search for the lowest filling of the orbitals (8 atoms, 16 k-points, spin-polarised, light settings): 76 s on 4 vCPUs (Intel Xeon).", "Together these used 5.2 vCPU-hours."]}}